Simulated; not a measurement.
{"formula": "LiLa2MnSe5", "space_group": "Cmc2_1", "property": "Bader charges", "method": {"name": "r²SCAN, with Bader's analysis of the density", "program": "our DFT code", "known_error": "In our tests on over 100 crystals, our DFT code's and VASP's mean charges of an element differed by 0.01 e in the median, and by about 0.3 e at most, in perchlorates, where our DFT code's match a calculation with all the electrons."}, "notes": ["Sites are numbered by element in the order of the structure's list, and are given only where an element's atoms differ by 0.05 e or more.", "A Bader charge is not an oxidation state: in a salt it's usually smaller, and in an alloy it also counts how the atoms share the space.", "Our own script averages the atoms' charges, and gives any maximum of the density on a bond between two like atoms of a non-metal or metalloid to those atoms.", "The remaining notes are on the crystal's structure and ground state.", "r²SCAN can choose the wrong magnetic order, or give one to a crystal that really has none."], "caution": "The crystal's structure or ground state is in some doubt; see the notes after the results.", "structure": {"cell": {"a": 4.198, "b": 17.971, "c": 11.351}, "sites": [["Li", "4a", 0, 0.2202, 0], ["La", "4a", 0, 0.1099, 0.3056], ["La", "4a", 0, 0.126, 0.686], ["Mn", "4a", 0, 0.4069, 0.4828], ["Se", "4a", 0, 0.0317, 0.0544], ["Se", "4a", 0, 0.2967, 0.3423], ["Se", "4a", 0, 0.3139, 0.6485], ["Se", "4a", 0, 0.3574, 0.9967], ["Se", "4a", 0, 0.4806, 0.2959]], "relaxed_in": "r²SCAN", "starting_structure": "a calculated one from the Alexandria database"}, "values": {"mean_charges_e": {"Li": 0.89, "La": 1.86, "Mn": 1.11, "Se": -1.14}, "charges_of_unlike_sites_e": {"Se1": -1.03, "Se2": -1.18, "Se3": -1.16, "Se4": -1.29, "Se5": -1.05}, "mean_basin_volumes_Å3": {"Li": 3.8, "La": 21.4, "Mn": 12.4, "Se": 31.0}}, "ground_state": {"method": "r²SCAN", "program": "our DFT code", "energy_above_hull_meV_per_atom": 4, "magnetic_order": "antiferromagnetic"}, "notes_on_the_results": {"notes": ["The remaining notes are on the crystal's structure and ground state.", "Calculated moments can open a gap as narrow as this crystal's in one that is really a metal, as r²SCAN's do in TaSe₂, though a real gap may also be wider."]}, "run_times": {"this_property": ["Our DFT code, r²SCAN single point with Bader charges (36 atoms, 120 k-points, spin-polarised): 6.8 min on 16 vCPUs (Intel Xeon)."]}}